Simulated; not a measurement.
{"formula": "H2BOF3·H2O", "space_group": "P2_1/c", "property": "relaxed structure and formation energy", "method": {"name": "r²SCAN+rVV10", "program": "dft", "known_error": "On molecular and organic crystals with hydrogen in our tests, none with a Hubbard U, it put 14 formation energies 0.1 eV per atom below their measured enthalpies, and made volumes 5% too small, on average. Its competing phases and elements may have used any of our builds. Put on one zero, their energies agreed within 0.13 meV per atom in nine of ten, but about one magnetic run in fifty ended in another state."}, "notes": ["The hull is built from a list of measured and predicted phases of these elements, in the same method. Most of those were relaxed by a learned potential and then loosely by DFT, which in a few left the potential's cell as it was.", "The formation energy leaves out zero-point energy, which matters with so much hydrogen.", "The cohesive energy is relative to free atoms, and not to free molecules.", "A label such as H1 counts that element's sites, in the structure's order.", "Our list of phases has no other structure of this formula, so none was compared.", "In a crystal of molecules, the gap in r²SCAN+rVV10 was typically 35 to 45% narrower than by G₀W₀ in our tests."], "values": {"formation_energy_eV_per_atom": -1.934, "energy_above_hull_meV_per_atom": 0, "cohesive_energy_eV_per_atom": 4.33, "band_gap_eV": 8.11, "gap_is_direct": false, "least_direct_gap_eV": 8.21, "density_g_per_cm3": 2.11, "volume_Å3_per_atom": 8.16, "magnetic_order": "none", "dimensions_of_bonding": 0, "is_polar": false, "nearest_neighbours_Å": {"H–O": 0.97, "B–F": 1.38}, "neighbours": {"H1 and H2": "1 O at 1.01 Å, facing 1 O at 1.55 to 1.57 Å (O–H···O 174 to 177°)", "H3": "1 O at 0.98 Å, facing 1 F at 1.77 Å (O–H···F 162°)", "H4": "1 O at 0.97 Å, facing 1 F at 2.06 Å (O–H···F 155°)", "B": "3 F (1 at 1.38, 1 at 1.39 and 1 at 1.41 Å) and 1 O at 1.50 Å", "O1": "2 H at 1.01 Å (112° apart) and 1 B at 1.50 Å", "O2": "2 H at 0.97 and 0.98 Å (106° apart)", "F1, F2 and F3": "1 B at 1.38 to 1.41 Å"}, "lowest_mixture_of_other_formulas": [{"formula": "(H3O)BF4·H2O", "space_group": "P2_1/c", "share_of_atoms": 0.72, "formation_energy_eV_per_atom": -1.904, "structure_is_from": "the Materials Project"}, {"formula": "H3BO3", "space_group": "P3_2", "share_of_atoms": 0.14, "formation_energy_eV_per_atom": -1.633, "structure_is_from": "the Materials Project"}, {"formula": "H2BOF3", "space_group": "P2_1/c", "share_of_atoms": 0.14, "formation_energy_eV_per_atom": -2.273, "structure_is_from": "the Materials Project"}], "energy_above_that_mixture_meV_per_atom": -17}, "measured": ["Measured at an unlisted temperature: a = 5.562 Å, b = 7.334 Å, c = 8.746 Å and β = 90.30° (Mootz and Steffen, Acta Crystallographica B 37, 1110, 1981; COD 2107077). The relaxed volume is 8.5% smaller. In the measured cell, the relaxed fractional coordinates put every atom but H within 0.10 Å of its measured place, and every H within 0.28 Å. A measured place of H is often rough, above all where it was found with X-rays, which hardly see H and put it too near the atom that it is bonded to.", "Measured: volume 8.92 Å³/atom (diffraction)."], "structure": {"cell": {"a": 5.37, "b": 7.137, "c": 8.521, "beta": 89.42}, "sites": [["H", "4e", 0.1081, 0.2115, 0.5141], ["H", "4e", 0.1151, 0.2588, 0.3212], ["H", "4e", 0.3316, 0.0626, 0.6635], ["H", "4e", 0.4005, 0.2256, 0.1622], ["B", "4e", 0.2454, 0.693, 0.5788], ["O", "4e", 0.0084, 0.2187, 0.4138], ["O", "4e", 0.26, 0.1884, 0.667], ["F", "4e", 0.2612, 0.5655, 0.7], ["F", "4e", 0.2798, 0.6114, 0.4322], ["F", "4e", 0.4219, 0.6636, 0.0991]], "relaxed_in": "r²SCAN+rVV10", "before_relaxation": {"source": "a measured one from the Crystallography Open Database", "space_group": "P2_1/c", "cell": {"a": 5.562, "b": 7.334, "c": 8.746, "beta": 90.3}, "sites": [["H", "4e", 0.08, 0.216, 0.489], ["H", "4e", 0.091, 0.248, 0.327], ["H", "4e", 0.325, 0.082, 0.672], ["H", "4e", 0.38, 0.236, 0.163], ["B", "4e", 0.243, 0.6902, 0.5782], ["O", "4e", 0.006, 0.228, 0.4121], ["O", "4e", 0.2557, 0.1863, 0.666], ["F", "4e", 0.2642, 0.5654, 0.6951], ["F", "4e", 0.271, 0.6162, 0.434], ["F", "4e", 0.407, 0.669, 0.0999]]}}, "notes_on_the_results": {"notes": ["DFT reaches this structure both by itself and after a learned potential has taken the relaxation's first steps. No distortion of lower symmetry was looked for, except any that an order of spins or orbitals brings, so the crystal may be unstable against one.", "Its volume ends 8% smaller than in the measured structure from which it began. The calculation leaves out thermal and zero-point expansion.", "The strongest bonds, judged by their lengths, form separate H₂BOF₃ and H₂O groups, and the shortest contact between those is H–O at 1.55 Å. Between atoms other than H it is O–O at 2.57 Å.", "The formation energy is relative to H₂ molecules, α-rhombohedral B, O₂ molecules and F₂ molecules.", "The relaxed crystal is itself among the listed phases, one from the Materials Project, and the Materials Project or the COD lists a sample in its space group.", "No moments survive from a start with parallel spins.", "The band gap is indirect, from a point near k = (0.5, 0.3, 0) to Γ. The least direct gap lies at Γ. Here k is in the reciprocal axes of the conventional cell."]}, "run_times": {"relaxation_and_ground_state": ["The learned potential PET-MAD, first guess at the structure, which DFT may not use (40 atoms): 27 s on 4 vCPUs (Intel Xeon).", "r²SCAN+rVV10 single point, 2 runs (40 atoms, spin-polarised): 9 s (36 k-points) and 9 s (24 k-points) on 16 vCPUs (AMD EPYC).", "r²SCAN+rVV10 relaxation, 4 runs (40 atoms): from 10 s (24 k-points, 6 steps) to 17 s (36 k-points, 10 steps) on 16 vCPUs (AMD EPYC), summing to 54 s.", "r²SCAN+rVV10 single point with band energies, 2 runs (40 atoms, 36 k-points): 5 s (bands at 15 k-points) and 11 s (bands at 75 k-points) on 16 vCPUs (AMD EPYC).", "Together these used 25 vCPU-minutes."]}}